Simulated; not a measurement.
{"material": "amorphous B₅₅Si₂₄Y₂₁ oxide", "family": "silicate glasses and oxynitrides", "design": {"base": "B", "second": "Y", "second_percent": 21, "third": "Si", "third_percent": 24, "fourth": null, "fourth_percent": 0, "nitrogen": 0}, "nominal_atomic_percent": {"B": 20.99, "O": 61.83, "Si": 9.16, "Y": 8.02}, "method": "One cell of this glass, which learned potentials quenched from the melt and DFT then relaxed. One cell's values scatter about the glass's. Springs kept the hot anions from pairing. So fast a quench leaves more disorder than a real glass has, and the composition may really crystallise or unmix. VASP then calculated the cells in r²SCAN+rVV10 at one k-point, without spin. A cell counts as relaxed if no force is over 0.15 eV/Å. A learned potential proposes how the ions follow a strain or a field, and directions in which it slides are pinned. That can leave one cell's modulus a fifth too high. The moduli are Voigt's averages, an upper bound. Neighbours are counted within 1.32 times the cation's usual distance to its three nearest anions, and their means are over the cations. The mean bond length averages each kind of bond's median. The formation energy is from the elements' crystals and molecules, whose runs had their own cutoff and k-meshes, with no correction. The electrons' responses are plain r²SCAN's. The spectrum is of independent electrons on a finer mesh, with the empty bands raised by HSE06's shift. Tauc's line is fitted where α is 30,000 to 200,000 per cm, and no gap is given where it ends well below the cells' lowest transitions. The index is at 633 nm, from ε∞ in a finite field, with that spectrum's dispersion.", "check_against_measurements": {"summary": "Against measurements on dense films and bulk glasses of oxides and oxynitrides, this method's mean error, and its root-mean-square error in a change, were: density 1% low and 5% (45 cases); Young's modulus 18% low and 21% (29 cases); index 1% high and 3% (34 cases); dielectric constant κ 3% low and 37% (76 cases); Tauc gap 13% low and 23% (31 cases, and 1 with no value). Over amorphous materials of all sorts, they were 1% high and 2% for 50 bond lengths, and 1% high and 13% for 53 coordination numbers. No formation energy or thermal conductivity was compared.", "properties": {"density": {"bar": "met", "least_change_taken_as_resolved": "12%"}, "Young's modulus": {"bar": "missed, with an error in a change of 21% (23% among films), against a bar of 11% and 64% for predicting no change", "least_change_taken_as_resolved": "26%"}, "refractive index": {"bar": "missed, with an error in a change of 4.1% among films, against a bar of 3.5% and 19% for predicting no change", "least_change_taken_as_resolved": "7%"}, "dielectric constant κ": {"bar": "missed, with an error in a change of 37% (45% among films), against a bar of 15% and 90% for predicting no change", "least_change_taken_as_resolved": "57%"}, "Tauc gap": {"bar": "missed, with an error in a change of 23%, against a bar of 9% and 39% for predicting no change", "least_change_taken_as_resolved": "26%"}, "mean bond length": {"bar": "missed, with an error in a change of 2.7% among films, against a bar of 2% and 22% for predicting no change", "least_change_taken_as_resolved": "4%"}, "mean coordination number": {"bar": "missed, with an error in a change of 13% (15% among films), against a bar of 10% and 69% for predicting no change", "least_change_taken_as_resolved": "17%"}}}, "atoms_in_the_cell": {"B": 20, "O": 60, "Si": 9, "Y": 8}, "density_g_per_cm3": 3.003, "youngs_modulus_gpa": 73.014, "mean_coordination": 4.135, "mean_bond_length_angstrom": 1.788, "formation_energy_ev_per_atom": -2.939, "static_dielectric_constant": 6.955, "refractive_index": 1.633, "tauc_gap_ev": 6.9, "bulk_modulus_gpa": 45.351, "shear_modulus_gpa": 29.64, "electronic_dielectric_constant": 2.629, "hse06_gap_between_levels_at_gamma_ev": 6.703, "failures": [], "structure_from_the_learned_potential": {"cubic_cell_side_angstrom": 10.607, "positions_angstrom": {"B": [[5.037, 0.176, 10.389], [10.015, 5.641, 10.466], [4.285, 5.307, 4.976], [1.332, 0.682, 9.881], [7.82, 9.327, 9.316], [1.266, 4.556, 2.236], [2.002, 9.852, 7.786], [4.763, 4.349, 9.565], [6.118, 9.734, 4.455], [0.818, 7.811, 6.403], [10.339, 3.962, 4.278], [8.348, 5.201, 5.407], [3.213, 2.416, 10.373], [5.785, 9.992, 2.21], [4.182, 7.009, 0.392], [9.664, 1.968, 9.016], [0.994, 2.5, 6.093], [1.853, 6.205, 0.448], [6.816, 3.556, 6.439], [8.59, 2.2, 4.108]], "O": [[2.863, 6.991, 10.543], [4.473, 5.547, 6.304], [10.26, 7.319, 6.97], [5.169, 7.69, 10.339], [9.085, 1.298, 7.989], [2.338, 2.749, 6.503], [4.965, 10.311, 1.14], [0.482, 1.283, 6.422], [9.627, 4.983, 0.939], [9.175, 9.945, 6.209], [0.826, 5.932, 10.183], [0.055, 1.454, 9.86], [0.226, 8.353, 0.748], [1.565, 8.571, 7.362], [0.678, 4.774, 3.451], [3.617, 2.227, 1.016], [9.635, 2.869, 3.447], [8.734, 1.822, 5.413], [2.311, 1.923, 4.022], [4.466, 6.343, 1.511], [9.202, 3.171, 9.438], [4.412, 9.966, 9.448], [4.452, 5.448, 8.829], [9.707, 10.59, 1.672], [5.172, 9.607, 3.379], [1.318, 3.454, 1.524], [1.287, 10.138, 8.983], [9.144, 7.85, 3.536], [7.662, 6.402, 5.212], [0.357, 3.498, 5.464], [2.973, 10.558, 7.263], [7.666, 9.925, 10.498], [7.401, 1.939, 3.497], [6.419, 3.278, 5.183], [4.506, 7.823, 7.755], [1.795, 5.824, 1.762], [4.984, 1.712, 3.179], [6.678, 9.057, 8.54], [5.924, 4.191, 10.225], [4.787, 6.183, 4.074], [9.237, 6.163, 9.488], [6.271, 3.189, 7.605], [1.274, 7.546, 5.197], [7.951, 1.701, 0.923], [7.132, 10.099, 2.268], [6.879, 8.637, 4.79], [4.501, 1.91, 5.621], [8.964, 8.922, 8.797], [6.052, 4.447, 2.449], [1.377, 9.481, 2.798], [6.769, 6.991, 2.656], [2.446, 1.581, 9.568], [3.741, 3.397, 9.518], [1.5, 0.228, 0.676], [6.675, 6.399, 7.777], [6.269, 0.278, 5.116], [7.969, 4.416, 6.508], [9.32, 4.956, 4.559], [5.495, 1.333, 9.984], [3.585, 4.214, 4.556]], "Si": [[5.081, 6.287, 7.59], [7.668, 7.448, 3.897], [0.519, 9.754, 1.461], [5.158, 8.605, 8.999], [9.503, 0.859, 6.466], [5.932, 1.824, 4.507], [3.19, 2.727, 5.072], [5.538, 5.912, 2.651], [8.174, 0.142, 1.182]], "Y": [[7.658, 4.645, 8.848], [3.022, 0.683, 2.523], [0.235, 7.942, 9.142], [8.221, 8.154, 6.807], [0.558, 7.276, 3.267], [4.137, 1.646, 7.852], [5.94, 2.646, 1.391], [9.919, 2.85, 1.06]]}}, "structure_relaxed_by_dft": {"cubic_cell_side_angstrom": 10.577, "positions_angstrom": {"B": [[4.991, 0.179, 10.37], [10.0, 5.624, 10.43], [4.293, 5.304, 4.908], [1.309, 0.679, 9.866], [7.789, 9.317, 9.274], [1.284, 4.526, 2.217], [2.003, 9.832, 7.76], [4.738, 4.352, 9.529], [6.068, 9.703, 4.463], [0.85, 7.762, 6.373], [10.324, 3.944, 4.274], [8.314, 5.179, 5.378], [3.167, 2.433, 10.373], [5.726, 9.952, 2.218], [4.21, 6.984, 0.341], [9.588, 1.933, 9.013], [0.993, 2.526, 6.137], [1.869, 6.203, 0.444], [6.792, 3.554, 6.428], [8.58, 2.164, 4.12]], "O": [[2.872, 7.008, 10.511], [4.511, 5.568, 6.227], [10.252, 7.277, 6.929], [5.185, 7.692, 10.265], [8.992, 1.24, 8.002], [2.346, 2.78, 6.52], [4.911, 10.281, 1.144], [0.473, 1.324, 6.511], [9.603, 4.97, 0.938], [9.214, 9.897, 6.173], [0.843, 5.916, 10.15], [0.016, 1.425, 9.852], [0.238, 8.298, 0.766], [1.574, 8.543, 7.339], [0.697, 4.736, 3.436], [3.59, 2.225, 1.04], [9.628, 2.833, 3.455], [8.718, 1.811, 5.433], [2.277, 1.923, 4.048], [4.527, 6.236, 1.402], [9.141, 3.152, 9.417], [4.375, 9.955, 9.403], [4.447, 5.439, 8.761], [9.658, 10.529, 1.68], [5.115, 9.577, 3.394], [1.31, 3.429, 1.483], [1.285, 10.107, 8.961], [9.13, 7.851, 3.574], [7.609, 6.366, 5.162], [0.357, 3.503, 5.476], [2.963, 10.547, 7.226], [7.624, 9.88, 10.472], [7.394, 1.897, 3.511], [6.414, 3.278, 5.164], [4.481, 7.825, 7.695], [1.828, 5.795, 1.754], [4.969, 1.703, 3.179], [6.652, 9.092, 8.463], [5.899, 4.194, 10.194], [4.785, 6.157, 3.975], [9.227, 6.15, 9.447], [6.228, 3.199, 7.593], [1.336, 7.477, 5.179], [7.906, 1.681, 0.928], [7.077, 10.053, 2.271], [6.843, 8.609, 4.783], [4.494, 1.93, 5.622], [8.936, 8.886, 8.771], [6.179, 4.439, 2.435], [1.358, 9.455, 2.827], [6.766, 7.022, 2.598], [2.409, 1.593, 9.557], [3.698, 3.419, 9.519], [1.485, 0.21, 0.69], [6.67, 6.426, 7.747], [6.228, 0.271, 5.135], [7.952, 4.415, 6.501], [9.294, 4.936, 4.532], [5.457, 1.339, 9.968], [3.575, 4.21, 4.52]], "Si": [[5.076, 6.294, 7.532], [7.639, 7.442, 3.873], [0.507, 9.709, 1.48], [5.143, 8.614, 8.929], [9.479, 0.844, 6.487], [5.918, 1.815, 4.509], [3.179, 2.738, 5.073], [5.585, 5.884, 2.58], [8.125, 0.119, 1.191]], "Y": [[7.633, 4.661, 8.837], [2.994, 0.674, 2.553], [0.245, 7.922, 9.109], [8.222, 8.118, 6.769], [0.558, 7.232, 3.275], [4.125, 1.652, 7.851], [5.905, 2.646, 1.382], [9.857, 2.834, 1.08]]}}, "run_times": ["melt and quench on the learned potential PET-MAD-S 1.6 (with VASP's single points, to correct its pressure), 6 runs (97 to 102 atoms): 6,422 to 9,020 s each on 4 vCPUs (AMD EPYC).", "r²SCAN+rVV10 relaxation in VASP, 6 runs (97 to 102 atoms): 378 to 991 s each on 16 vCPUs (AMD EPYC, Intel Xeon).", "r²SCAN response to a field in VASP, 4 runs (97 to 102 atoms): 1,168 to 2,226 s each on 16 vCPUs (AMD EPYC).", "r²SCAN+rVV10 force constants in VASP, 4 runs (97 to 102 atoms): 418 to 578 s each on 16 vCPUs (AMD EPYC, Intel Xeon).", "r²SCAN+rVV10 elastic constants in VASP, 6 runs (97 to 102 atoms): 683 to 1,179 s each on 16 vCPUs (AMD EPYC, Intel Xeon).", "HSE06 levels in VASP, 4 runs (97 to 102 atoms): 110 to 182 s each on 16 vCPUs (AMD EPYC, Intel Xeon).", "r²SCAN optical spectrum in VASP, 4 runs (97 to 102 atoms): 380 to 589 s each on 16 vCPUs (AMD EPYC, Intel Xeon).", "r²SCAN response to a field in VASP (again, by damped steps, as the Born charges had missed their sum rule) (102 atoms): 1,980 s on 16 vCPUs (Intel Xeon)."]}